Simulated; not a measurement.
{"layers_of": "I", "formula": "I", "series": "Only the coverage changes.", "face": "β-Mo₂N(001)", "about": "Part of a network of reactions for the thermal atomic layer deposition of Mo2N on itself. The slab was cut from the crystal at rev-vdW-DF2's lattice (a = 4.244, c = 7.987 Å), and is 10.3 Å thick, with its lowest 67% of atoms held and Mo and N outermost. In rev-vdW-DF2 it had the lowest surface energy of 12 endings with the film's own formula, of 8 low-index faces that aren't polar, each in its smallest cell. In rev-vdW-DF2's tests of this slab with Cl, CO and an adatom, a finer k-mesh than the energies' moved an energy of adsorption by up to 0.03 eV (1.3%), a wider cell (where the site was the same) by 0.01 eV (0.4%), and more held layers by 0.01 eV (0.6%), where the percentages are of those energies' mean size. In rev-vdW-DF2 3.5% of the bulk crystal's phonon modes are imaginary, down to 125i cm⁻¹, so it may distort, though this slab didn't. By that functional's static energies this ending would take up more N wherever the film is stable, so a lone fragment here binds to a face that would probably be partly covered. Vibrations are taken on a rigid slab, so by the reduced mass the stretch of a bond to one of its N, other than H's, can be a quarter or more too low. The film is taken to be this form of the crystal, though it may grow in another, or be amorphous.", "method": "Plane-wave PAW DFT in our DFT code. rev-vdW-DF2 made the structures and vibrations, from starts that learned potentials proposed, and r²SCAN+rVV10, optB88-vdW and RPBE are single points on those structures. optB88-vdW is close kin to rev-vdW-DF2, so their agreement shows little. RPBE has no dispersion, so it binds large fragments too weakly, to the slab and to each other. A star marks what is adsorbed. Energies are electronic, with no zero-point energy unless they say so. PET-MAD ran with D3 dispersion. The slab is Mo72N36, with its lowest 72 atoms held, in a cell of 1.08 nm² by 25 Å, with a dipole correction. Its k-mesh is 2×2 shifted for structures and 3×3 shifted for energies, which are extrapolated from a Gaussian smearing of 0.2 eV. Each energy had a search for lower electronic states. rev-vdW-DF2's also tested for a magnet, and the other methods have spin only where it found one. Each layer is the lowest that was found with every copy whole and touching the slab, and with no atom of the slab over about 1.8 Å from its site. It has to repeat with the cell, so an order that doesn't fit is missed. Copies may not come within bonding distance, of about 1.25 single bonds, except by metal, Si or B atoms, or as bare P. Nothing here tests a layer against breaking up, or against a compound of the film.", "known_errors": ["Against 9 binding energies of H, O and small molecules on Ru, Rh and Ir, derived from measurements, the mean absolute error was 0.33 eV (29% of the mean size) in rev-vdW-DF2, 0.49 (43%) in r²SCAN+rVV10, 0.33 (29%) in optB88-vdW and 0.29 (25%) in RPBE. In rev-vdW-DF2, all of them were too strong. RPBE's error is mostly that of NH₃ and two alkanes, which it binds too weakly or not at all. In rev-vdW-DF2, 7 differences between them of over 0.2 eV (0.61 on average) were 25% off, and 100% had the right sign. So rev-vdW-DF2 missed our pass mark (0.2 eV and 25%, with differences under 50% off and 85% right in sign). Trends between faces are barely tested. No measured case had a halogen, a precursor or a large ligand, or was on Mo or a compound.", "Against the 7 densest layers seen in vacuum on Ru and Rh, the mean absolute error was 0.10 of a layer (17% of the mean size) in rev-vdW-DF2, 0.14 (23%) in r²SCAN+rVV10, 0.10 (17%) in optB88-vdW and 0.08 (14%) in RPBE. Ours end where one more molecule binds by under 30 kT, partly at assumed temperatures, and Cl's and Br's were 56% and 31% too dense in rev-vdW-DF2, though slow sticking may limit the measured ones. Against 2 measured falls of binding with coverage on Ru, the mean absolute error was 0.18 eV (41% of the mean size) in rev-vdW-DF2, 0.15 (34%) in r²SCAN+rVV10, 0.18 (40%) in optB88-vdW and 0.07 (16%) in RPBE. So rev-vdW-DF2 met our pass mark (20% in the layers, and 0.2 eV and 50% in the falls). No measured case was of a large ligand, or on Mo or a compound.", "For 42 random fragments and faces, a search twice as long from another seed differed by 0.010 eV a copy on average over 216 counts (4% of their mean change with coverage), and 0.24 at worst, where no atom of the slab had moved by over 0.8 Å. Where one had, it was 0.037 eV a copy on average over 69 counts (11% of their mean change with coverage), and 0.23 at worst.", "In 54 random cases with no spin in the narrower cells, VASP's r²SCAN+rVV10 gave the changes in a copy's mean energy with coverage within 0.011 eV of this program's on average (2.4% of their mean size), and 0.05 eV at worst."], "search": "At each count the learned potential PET-MAD began 64 to 80 relaxations, of ordered and random arrangements and of changes to the lowest. Another learned potential also ranked the lowest, with short anneals. DFT relaxed up to 4 of each count, and a lower one may exist.", "reaction": "½ I2(g) → I*", "how_to_read": "A further copy's energy is the mean for those added since the row before. Structures have z from the clean slab's highest atom. Only the last listed copy vibrates, with everything else still, and it needn't be a typical one.", "clean_face_in_rev-vdW-DF2": {"sides_Å": [[12.0, 0.0], [-3.0, 9.0]], "repeats_of_its_smallest_cell": 6, "work_function_eV": 4.15, "highest_atoms_Å": "Mo 4.51 4.50 -2.17; Mo 7.51 1.50 -2.17; Mo -1.49 4.50 -2.17; Mo 1.51 1.50 -2.17; Mo 1.51 7.50 -2.16; Mo 7.51 7.50 -2.17; N 6.01 6.00 -2.27; N 9.01 3.00 -2.27; N 0.01 6.00 -2.27; N 3.01 3.00 -2.27; N 6.01 0.00 -2.26; N 0.01 0.00 -2.27; Mo 7.51 4.50 -2.06; Mo 10.51 1.50 -2.06; Mo 1.51 4.50 -2.06; Mo 4.51 1.50 -2.06; Mo 4.51 7.50 -2.06; Mo -1.49 7.50 -2.06; Mo 6.01 3.00 -0.35; Mo 9.01 0.00 -0.34; Mo 0.01 3.00 -0.35; Mo 3.01 0.00 -0.35; Mo 3.01 6.00 -0.34; Mo 9.01 6.00 -0.34; N 4.51 4.50 0.00; N 7.51 1.50 0.00; N -1.49 4.50 0.00; N 1.51 1.50 0.00; N 1.51 7.50 0.00; N 7.51 7.50 0.00; Mo 6.01 6.00 -0.27; Mo 9.01 3.00 -0.27; Mo 0.01 6.00 -0.27; Mo 3.01 3.00 -0.27; Mo 6.01 0.00 -0.27; Mo 0.01 0.00 -0.27"}, "layers": [{"copies": 1, "per_nm²": 0.9, "each_further_copy_eV": {"rev-vdW-DF2": -2.71, "r²SCAN+rVV10": -2.93, "optB88-vdW": -2.68, "RPBE": -2.06, "range": "0.87 eV, 34% of their mean size (0.25 eV without RPBE)", "signs": "agree"}, "in_rev-vdW-DF2": {"copies_by_their_bonds": {"I to 4 Mo": 1}, "bonds_to_the_slab_Å": {"I–Mo": "2.98 to 3.05"}, "mean_bader_charge_e": -0.41, "work_function_eV": 4.17, "largest_move_of_a_slab_atom_Å": 0.06, "the_last_copy's_wavenumbers_cm-1": "43 58 102", "structure_Å": "I 7.51 4.50 1.90"}}, {"copies": 2, "per_nm²": 1.9, "each_further_copy_eV": {"rev-vdW-DF2": -2.69, "r²SCAN+rVV10": -2.93, "optB88-vdW": -2.67, "RPBE": -2.05, "range": "0.88 eV, 34% of their mean size (0.26 eV without RPBE)", "signs": "agree"}, "mean_of_all_copies_eV": {"rev-vdW-DF2": -2.7, "r²SCAN+rVV10": -2.93, "optB88-vdW": -2.68, "RPBE": -2.06}, "in_rev-vdW-DF2": {"copies_by_their_bonds": {"I to 4 Mo": 2}, "bonds_to_the_slab_Å": {"I–Mo": "2.98 to 3.06"}, "to_the_nearest_other_copy_Å": "6.00", "mean_bader_charge_e": -0.41, "work_function_eV": 4.15, "largest_move_of_a_slab_atom_Å": 0.11, "the_last_copy's_wavenumbers_cm-1": "41 59 103", "structure_Å": "I 10.51 1.50 1.90; I 4.51 1.50 1.90"}}, {"copies": 3, "per_nm²": 2.8, "each_further_copy_eV": {"rev-vdW-DF2": -2.46, "r²SCAN+rVV10": -2.69, "optB88-vdW": -2.45, "RPBE": -1.8, "range": "0.89 eV, 38% of their mean size (0.24 eV without RPBE)", "signs": "agree"}, "mean_of_all_copies_eV": {"rev-vdW-DF2": -2.62, "r²SCAN+rVV10": -2.85, "optB88-vdW": -2.6, "RPBE": -1.97}, "in_rev-vdW-DF2": {"copies_by_their_bonds": {"I to 4 Mo": 3}, "bonds_to_the_slab_Å": {"I–Mo": "2.94 to 3.23"}, "to_the_nearest_other_copy_Å": "4.33 to 4.48", "mean_bader_charge_e": -0.41, "work_function_eV": 4.11, "largest_move_of_a_slab_atom_Å": 0.14, "the_last_copy's_wavenumbers_cm-1": "47 59 102", "structure_Å": "I 4.48 7.44 1.91; I -1.47 7.46 1.90; I 10.61 1.65 1.90"}}, {"copies": 4, "per_nm²": 3.7, "each_further_copy_eV": {"rev-vdW-DF2": -2.4, "r²SCAN+rVV10": -2.6, "optB88-vdW": -2.4, "RPBE": -1.76, "range": "0.84 eV, 37% of their mean size (0.20 eV without RPBE)", "signs": "agree"}, "mean_of_all_copies_eV": {"rev-vdW-DF2": -2.56, "r²SCAN+rVV10": -2.79, "optB88-vdW": -2.55, "RPBE": -1.92}, "in_rev-vdW-DF2": {"copies_by_their_bonds": {"I to 4 Mo": 4}, "bonds_to_the_slab_Å": {"I–Mo": "2.96 to 3.21"}, "to_the_nearest_other_copy_Å": "4.37", "mean_bader_charge_e": -0.41, "work_function_eV": 4.09, "largest_move_of_a_slab_atom_Å": 0.08, "the_last_copy's_wavenumbers_cm-1": "44 55 100", "structure_Å": "I 7.44 4.35 1.92; I -1.44 7.64 1.92; I 1.44 4.35 1.92; I 4.56 7.64 1.92"}}, {"copies": 5, "per_nm²": 4.6, "each_further_copy_eV": {"rev-vdW-DF2": -2.28, "r²SCAN+rVV10": -2.57, "optB88-vdW": -2.29, "RPBE": -1.56, "range": "1.01 eV, 46% of their mean size (0.29 eV without RPBE)", "signs": "agree"}, "mean_of_all_copies_eV": {"rev-vdW-DF2": -2.51, "r²SCAN+rVV10": -2.74, "optB88-vdW": -2.5, "RPBE": -1.85}, "in_rev-vdW-DF2": {"copies_by_their_bonds": {"I to 3 Mo": 3, "I to 4 Mo": 2}, "bonds_to_the_slab_Å": {"I–Mo": "2.87 to 3.24"}, "to_the_nearest_other_copy_Å": "4.21 to 4.29", "mean_bader_charge_e": -0.4, "work_function_eV": 4.14, "largest_move_of_a_slab_atom_Å": 0.16, "the_last_copy_is_bonded": "I to 3 Mo", "the_last_copy's_wavenumbers_cm-1": "55 56 105", "structure_Å": "I -1.59 7.43 1.89; I 4.85 7.68 1.95; I 4.66 1.62 1.92; I 10.72 1.82 1.95; I 1.74 4.76 1.94"}}, {"copies": 6, "per_nm²": 5.6, "each_further_copy_eV": {"rev-vdW-DF2": -2.27, "r²SCAN+rVV10": -2.54, "optB88-vdW": -2.27, "RPBE": -1.53, "range": "1.01 eV, 47% of their mean size (0.27 eV without RPBE)", "signs": "agree"}, "mean_of_all_copies_eV": {"rev-vdW-DF2": -2.47, "r²SCAN+rVV10": -2.71, "optB88-vdW": -2.46, "RPBE": -1.79}, "in_rev-vdW-DF2": {"copies_by_their_bonds": {"I to 4 Mo": 6}, "bonds_to_the_slab_Å": {"I–Mo": "2.89 to 3.40"}, "to_the_nearest_other_copy_Å": "4.24", "mean_bader_charge_e": -0.4, "work_function_eV": 4.16, "largest_move_of_a_slab_atom_Å": 0.19, "the_last_copy's_wavenumbers_cm-1": "56 59 105", "structure_Å": "I 7.76 4.75 1.93; I 10.76 1.75 1.93; I 1.76 4.75 1.94; I 4.76 1.75 1.93; I -1.25 7.75 1.94; I 4.75 7.75 1.94"}}, {"copies": 7, "per_nm²": 6.5, "each_further_copy_eV": {"rev-vdW-DF2": -0.18, "r²SCAN+rVV10": -0.14, "optB88-vdW": -0.23, "RPBE": 0.54, "range": "0.77 eV, 283% of their mean size (0.09 eV without RPBE)", "signs": "differ, but only by RPBE's"}, "mean_of_all_copies_eV": {"rev-vdW-DF2": -2.14, "r²SCAN+rVV10": -2.34, "optB88-vdW": -2.14, "RPBE": -1.46}, "in_rev-vdW-DF2": {"copies_by_their_bonds": {"I to 4 Mo": 3, "I to 2 Mo": 3, "I to 1 Mo": 1}, "bonds_to_the_slab_Å": {"I–Mo": "2.76 to 3.39"}, "to_the_nearest_other_copy_Å": "3.44 to 4.05", "mean_bader_charge_e": -0.35, "work_function_eV": 4.62, "largest_move_of_a_slab_atom_Å": 0.28, "the_last_copy_is_bonded": "I to 2 Mo", "the_last_copy's_wavenumbers_cm-1": "51 80 124", "structure_Å": "I -1.48 7.84 1.85; I 10.73 1.77 1.87; I 2.73 2.60 2.53; I 1.52 5.81 2.25; I 7.85 4.64 1.89; I 5.91 1.30 2.26; I 5.26 7.51 2.06"}}], "denser_layers": "With 8 copies PET-MAD's relaxations left no such layer: two copies came within bonding distance (32 starts). DFT didn't try that count. So the last row is where the search ended, and a real layer may saturate before or after it.", "whether_the_methods_agree_on_further_copies": {"margin_eV": 0.05, "on_each_member's_sign": {"agree": 6, "disagree": 1}, "on_each_pair's_order": {"agree": 17, "disagree": 0, "too_close_to_tell": 4}}, "run_times": ["a search for a fragment's layers with the learned potential PET-MAD (116 atoms): 1,254 s on 16 vCPUs (Intel Xeon).", "anneals by molecular dynamics, and relaxations with a learned potential, and not DFT, 7 runs (109 to 115 atoms): 103 to 213 s each on one shared H100.", "relaxations with a learned potential, and not DFT, 7 runs (109 to 115 atoms): 1 s each on one shared H100.", "rev-vdW-DF2 relaxation of a slab in our DFT code, 22 runs (108 to 115 atoms): 56 to 379 s each on 16 vCPUs (AMD EPYC, Intel Xeon).", "rev-vdW-DF2 single point on a slab in our DFT code, with a search for lower electronic states, 9 runs (108 to 115 atoms): 35 to 1,975 s each on 16 vCPUs (AMD EPYC, Intel Xeon).", "r²SCAN+rVV10 single point on a slab in our DFT code, with a search for lower electronic states, 8 runs (108 to 115 atoms): 199 to 524 s each on 16 vCPUs (AMD EPYC, Intel Xeon).", "optB88-vdW single point on a slab in our DFT code, with a search for lower electronic states, 8 runs (108 to 115 atoms): 66 to 305 s each on 16 vCPUs (AMD EPYC, Intel Xeon).", "RPBE single point on a slab in our DFT code, with a search for lower electronic states, 8 runs (108 to 115 atoms): 60 to 180 s each on 16 vCPUs (AMD EPYC, Intel Xeon).", "rev-vdW-DF2 force constants of an adsorbate by finite differences in our DFT code, 7 runs (109 to 115 atoms): 109 to 452 s each on 16 vCPUs (AMD EPYC, Intel Xeon)."]}